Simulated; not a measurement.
{"formula": "MoO3", "space_group": "Pnma", "property": "an insulator's band gap by Slater's half-occupation idea, a semilocal stand-in for GW", "method": {"name": "the DFT-1/2 method, starting from the crystal as relaxed in r²SCAN+rVV10", "program": "VASP 6.6.1; Quantum ESPRESSO 7.5 for the free atoms' tabulated potentials", "run_in": "PBEsol-1/2", "in_general": "Ferreira, Marques and Teles's method (2008) adds to PBEsol the change in an atom's potential on losing half an electron, cut off to give the widest gap. It is self-consistent, without spin–orbit coupling. Against Tran and Blaha's measured gaps (2017), ours average 0.3 eV too wide for 32 semiconductors (at worst 1.0), and too narrow for five wide-gap oxides (0.5), seven wide-gap halides (1.0), and copper(I) oxide and halides (0.9). Quantum ESPRESSO's atomic code gives that change in the potential, and VASP the levels. Our own scripts trim the change, add it to the PAW data, choose the shells and radii, and find the band edges.", "caveats": ["Its base functional and its rule for d shells were kept here partly because the alternatives overshot measured gaps further, and this crystal may have been among those compared."]}, "values": {"band_gap_in_PBEsol-1/2_in_eV": 3.24, "excess_of_the_least_direct_gap_over_the_band_gap_in_PBEsol-1/2_in_eV": 0.6}, "structure": {"cell": {"a": 13.766, "b": 3.677, "c": 3.907}, "sites": [["Mo", "4c", 0.105, 0.25, 0.0779], ["O", "4c", 0.0889, 0.25, 0.5205], ["O", "4c", 0.2256, 0.25, 0.0345], ["O", "4c", 0.4338, 0.25, 0.4999]], "relaxed_in": "r²SCAN+rVV10", "starting_structure": "a measured one from the Crystallography Open Database"}, "notes_on_the_results": {"notes": ["Band gap in PBEsol-1/2, by VASP, on the structure that r²SCAN+rVV10 gave: 3.24 eV, indirect, from the zone-boundary point k = (0, 0.5, 0.5) to Γ. The least direct gap is 3.84 eV, at Γ. Here k is in the reciprocal axes of the conventional cell.", "In plain PBEsol, the valence top's projection on the atoms' orbitals is 99% O p. Half an electron was taken from O 2p.", "The radius was scanned on a coarser k-mesh, where plain PBEsol gives a gap of 1.98 eV. With O 2p's potential cut off at 1.24, 1.45 and 1.70 Å, the gap is 3.17, 3.22 and 2.83 eV, so 1.37 Å was taken, at the peak of a curve through those.", "With the correction, the projection is 99% O p at the valence top, and 76% Mo d and 21% O p at the conduction bottom.", "Band gap in r²SCAN+rVV10 itself, by our DFT code in the ground state: 2.32 eV, indirect, from the zone-boundary point k = (0, 0.5, 0.5) to Γ."]}, "run_times": {"this_calculation": ["VASP, PBEsol-1/2 ground state and band-edge search, with the coarser runs that choose the correction (16 atoms, 50 k-points): 3.8 min on 16 vCPUs (AMD EPYC)."]}}